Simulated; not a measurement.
{"film": "amorphous SiO₂ with one OH group to six Si", "guest": "Sn", "method": "Plane-wave PAW DFT in our DFT code, at Γ, in fixed periodic cells with one added atom of the guest. Many starts were proposed by a learned potential, and r²SCAN found every structure here, with a cutoff of 330 eV, coarse grids and a held total spin. Energies are single points at those structures, with a free spin and the program's search for lower electronic states, in r²SCAN, r²SCAN+rVV10 and PBEsol at 570 eV, and in HSE06 and DD-PBE0 at 510 eV. (The cutoffs are smooth, and the program's warnings quote their upper ends, 10% higher.) Another method may prefer another site, spin or path than r²SCAN's. DD-PBE0 is PBE0 with 1/ε∞ of exact exchange, here 0.47. A full shell with a wide gap was tested for a magnetic state only in r²SCAN. There is no spin–orbit coupling, and no thermal or zero-point term. A cell's highest filled and lowest empty Kohn–Sham levels are given where they lie at the guest, shifted for its images, which can put them outside the gap.", "cells": "The film is modelled by 5 periodic cells, with no surface, which were chosen from 12 for a low energy and a wide gap. Each was built from chosen groups, with no dangling bond, by Wooten, Winer and Weaire's bond switching on our own rough springs, at a chosen 2.15 g/cm³, so its chemistry is assumed, and a deposited film has more defects. The learned potential PET-MAD-S 1.6 then relaxed each, with or without a brief anneal, and kept whichever of 60 or more local disturbances lowered it, and r²SCAN+rVV10 relaxed it to zero stress. This record uses 3 of them.", "check_against_measurements": "We found no measured energy of solution or charge level to check these against. Ten ions' bonds in silica, two silicate glasses and As₂Se₃ were a mean of 3.7% from those in X-ray absorption, and mostly too long, which missed our mark of 3%. The measured ions have compensating charges nearby, which these lack, and six are in a glass of another composition.", "known_errors": "Cells scatter by a median 0.14 eV, and in 10 trials another seed's first search moved the stablest energy by a mean of 0.15 eV (each about 6% of a typical one), and at worst by 0.65 eV. In cells four times as large, 9 energies at charge +1 moved by a mean of 0.02 eV (about 1%), 16 at +2 by 0.10 eV (2%), and 10 at higher charges by 0.25 eV (5%), and at worst by 0.53 eV. About a tenth of charged sites have a potential that is centred away from the guest, and can be further off. VASP's r²SCAN, at the same structures, differed from 21 energies of solution by a mean of 0.04 eV (1.5%). A search twice as hard found a site over 0.1 eV lower for 16 of 81 charges, and ended that much higher for 3. Real films have rarer and deeper sites, and other defects, than a few small cells do, and their density may differ.", "film_alone": {"atoms_in_a_cell": {"Si": 36, "O": 75, "H": 6}, "density_g_per_cm3": 2.2, "r²SCAN_permittivity_at_Γ_as_a_median_of_three_cells": {"static": 3.94, "optical": 2.13}, "gap_at_Γ_eV": {"r²SCAN": 6.36, "r²SCAN+rVV10": 6.23, "PBEsol": 5.64, "HSE06": 7.5, "DD-PBE0": 10.59}}, "definitions": "An energy of solution is that of moving one atom from its own crystal (white (β) Sn, relaxed in each semilocal method on a dense mesh), or from the vacuum, to the lowest site found in a cell. Any electrons go to or from the middle of that method's gap. A real contact sets another Fermi level, and each eV higher adds the charge × 1 eV, so a negative energy needn't mean that the metal dissolves. A charge is the whole cell's, and needn't be the guest's oxidation state. Its images are corrected by Kumagai and Oba's scheme. Charges from 0 to +3 were tried. A learned potential relaxed over 100 starts in a cell, in its voids and its bonds, and at each charge r²SCAN relaxed the lowest few and some others. In cell 2 r²SCAN also started from low sites found there for Tl. The guest replaces no atom, so a slow reaction with the film could end lower. A charge has values only if r²SCAN leaves no loose electron, hole or spin in the film in at least half of the cells, though the film's own bonds may take up or give a pair of electrons. A level under 0 or over the gap lies in a band. Two of the film's atoms count as bonded up to 0.33 Å over their covalent radii's sum, unless both are Si, Ge, B or P and they share two or more N, O or C neighbours. A bond is listed as broken or made only if their distance also changes by over 0.5 Å, and a metal's contacts with metals, Si or Ge aren't listed.", "stablest_charge_at_mid-gap": {"r²SCAN": "0", "r²SCAN+rVV10": "0", "PBEsol": "0", "HSE06": "0", "DD-PBE0": "+2"}, "references'_moments_μB": {"the_free_atom": 2.0}, "mean_charge_levels_over_the_valence_edge_eV": {"r²SCAN": {"+2/0": 2.59}, "r²SCAN+rVV10": {"+2/0": 2.59}, "PBEsol": {"+2/0": 2.45}, "HSE06": {"+2/0": 3.57}, "DD-PBE0": {"+2/0": 5.42}}, "methods_agree_on": {"the_stablest_charge": false, "the_sign_from_its_crystal": true, "the_sign_from_the_free_atom": true}, "by_charge": {"+1": {"mean_from_its_crystal_eV": {"r²SCAN": 1.71, "r²SCAN+rVV10": 1.54, "PBEsol": 1.91}, "mean_from_the_free_atom_eV": {"r²SCAN": -1.42, "r²SCAN+rVV10": -1.85, "PBEsol": -1.66, "HSE06": -1.45, "DD-PBE0": -1.75}, "r²SCAN_lowest_sites": {"cell 1": {"from_its_crystal_eV": 1.86, "charge_correction_in_that_eV": 0.4, "film's_bonds_changed": "none", "neighbours_Å": "O 2.39, O 2.58", "guest's_Bader_charge_e": 0.88, "cell's_moment_μB": 1.0, "guest's_Hirshfeld_moment_μB": 0.76, "highest_filled_level": {"over_the_film's_valence_edge_eV": 2.76, "share_on_the_guest": 0.71}, "lowest_empty_level": {"over_the_film's_valence_edge_eV": 4.5, "share_on_the_guest": 0.66}, "atoms_within_3.6_Å_of_the_guest_xyz": "O 0.88 0.92 2.02; O -0.89 2.42 0.04; O -2.54 0.86 -1.07; O 0.93 -2.72 0.38; H 1.42 1.73 1.97; Si -2.51 2.07 0.04; O 1.10 -1.53 2.70; O 3.17 1.17 -0.61; Si 0.97 -0.07 3.35; O 1.57 3.11 0.28"}, "cell 2": {"charge_correction_in_that_eV": 0.41, "film's_bonds_changed": "none", "neighbours_Å": "O 2.40, O 2.43, O 2.62", "guest's_Bader_charge_e": 0.88, "cell's_moment_μB": 1.0, "guest's_Hirshfeld_moment_μB": 0.76, "highest_filled_level": {"over_the_film's_valence_edge_eV": 2.8, "share_on_the_guest": 0.7}, "lowest_empty_level": {"over_the_film's_valence_edge_eV": 4.57, "share_on_the_guest": 0.64}}, "cell 3": {"from_its_crystal_eV": 1.6, "charge_correction_in_that_eV": 0.39, "film's_bonds_changed": "none", "neighbours_Å": "O 2.42, O 2.47", "guest's_Bader_charge_e": 0.89, "cell's_moment_μB": 1.0, "guest's_Hirshfeld_moment_μB": 0.76, "highest_filled_level": {"over_the_film's_valence_edge_eV": 3.13, "share_on_the_guest": 0.69}, "lowest_empty_level": {"over_the_film's_valence_edge_eV": 4.87, "share_on_the_guest": 0.63}}}}, "+2": {"mean_from_its_crystal_eV": {"r²SCAN": 2.08, "r²SCAN+rVV10": 1.87, "PBEsol": 2.02}, "mean_from_the_free_atom_eV": {"r²SCAN": -1.04, "r²SCAN+rVV10": -1.51, "PBEsol": -1.54, "HSE06": -1.43, "DD-PBE0": -1.96}, "r²SCAN_lowest_sites": {"cell 1": {"from_its_crystal_eV": 2.04, "charge_correction_in_that_eV": 1.59, "film's_bonds_changed": "none", "neighbours_Å": "O 2.23, O 2.30, O 2.46", "guest's_Bader_charge_e": 1.56, "cell's_moment_μB": 0, "lowest_empty_level": {"over_the_film's_valence_edge_eV": 3.39, "share_on_the_guest": 0.54}}, "cell 2": {"charge_correction_in_that_eV": 1.59, "film's_bonds_changed": "none", "neighbours_Å": "O 2.33, O 2.35, O 2.49", "guest's_Bader_charge_e": 1.61, "cell's_moment_μB": 0, "lowest_empty_level": {"over_the_film's_valence_edge_eV": 3.19, "share_on_the_guest": 0.58}}, "cell 3": {"from_its_crystal_eV": 2.07, "charge_correction_in_that_eV": 1.61, "film's_bonds_changed": "none", "neighbours_Å": "O 2.24, O 2.32, O 2.35", "guest's_Bader_charge_e": 1.59, "cell's_moment_μB": 0, "lowest_empty_level": {"over_the_film's_valence_edge_eV": 2.63, "share_on_the_guest": 0.63}, "atoms_within_3.6_Å_of_the_guest_xyz": "O 1.89 -0.93 0.75; O -0.97 -1.98 -0.72; O -1.09 -1.31 1.61; H -0.59 -2.53 -1.44; O 2.72 1.08 -0.53; H 2.07 -1.82 1.15; Si -1.63 -2.60 0.68; O -1.86 2.54 0.32; O 0.05 3.03 -1.28; Si 3.34 -0.13 0.37"}}}}, "charges_with_no_value": {"+3": "In r²SCAN a hole lies in the film, or in a new bond between its anions, in most or all of the cells."}, "doubts": ["Some of these results are doubtful; see the notes after them."], "notes_on_the_results": {"doubts": ["No lower charge than the stablest was tried."]}, "run_times": ["the guest's starting places, by geometry alone, 3 runs: 27 to 32 s each on 4 vCPUs (Intel Xeon).", "relaxations with a learned potential, and not DFT, 24 runs (118 atoms): 6 to 35 s each on one shared H100.", "relaxations at each charge, in r²SCAN at the searches' cutoff, in our DFT code, 3 runs (118 atoms): 1,829 to 3,737 s each on 8 vCPUs (AMD EPYC, Intel Xeon).", "relaxations at each charge, in r²SCAN at the searches' cutoff, in our DFT code, 4 runs (118 atoms): 168 to 227 s each on 4 vCPUs (AMD EPYC 9755).", "single points in r²SCAN, then r²SCAN+rVV10, then PBEsol, with the search for lower states, in our DFT code, 12 runs (117 to 118 atoms): 43 to 670 s each on 8 vCPUs (AMD EPYC, AMD EPYC 9755, Intel Xeon).", "single points in HSE06, then DD-PBE0, with the search for lower states, in our DFT code, 3 runs (117 atoms): 13 to 15 s each on one H200.", "relaxations of the film with the guest taken out, in r²SCAN at the searches' cutoff, in our DFT code, 3 runs (117 atoms): 291 to 952 s each on 4 vCPUs (AMD EPYC 9755, Intel Xeon).", "single points in r²SCAN, with the search for lower states, in our DFT code, 2 runs (117 atoms): 44 to 117 s each on 8 vCPUs (AMD EPYC, AMD EPYC 9755).", "single points in HSE06, then DD-PBE0, with the search for lower states, in our DFT code, 9 runs (118 atoms): 15 to 45 s each on one H100.", "the free atom in r²SCAN, in our DFT code (1 atoms): 185 s on 8 vCPUs (AMD EPYC).", "the free atom in r²SCAN+rVV10, in our DFT code (1 atoms): 380 s on 8 vCPUs (AMD EPYC).", "the free atom in PBEsol, in our DFT code (1 atoms): 100 s on 8 vCPUs (AMD EPYC).", "the free atom in HSE06, in our DFT code (1 atoms): 107 s on 8 vCPUs (AMD EPYC).", "the free atom in DD-PBE0, in our DFT code (1 atoms): 103 s on 8 vCPUs (AMD EPYC).", "the guest's own crystal, relaxed in r²SCAN, in our DFT code (4 atoms): 27 s on 8 vCPUs (AMD EPYC).", "the guest's own crystal, relaxed in r²SCAN+rVV10, in our DFT code (4 atoms): 42 s on 8 vCPUs (AMD EPYC).", "the guest's own crystal, relaxed in PBEsol, in our DFT code (4 atoms): 17 s on 8 vCPUs (AMD EPYC)."]}